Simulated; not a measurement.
{"material": "amorphous Al₀.₅Mg₀.₅O₀.₉₁N₀.₂₃ on 4H-SiC", "family": "amorphous insulators on GaN and silicon carbide", "design": {"channel": "4H-SiC", "host": "Al", "guest": "Mg", "share": 0.5, "nitrogen": 0.2}, "what": "one periodic stack of amorphous Al₀.₅Mg₀.₅O₀.₉₁N₀.₂₃ and 4H-SiC(0001), with two interfaces", "formula": "Al29Mg29C120H24N15O62Si120", "method": "Quenched from the melt with the learned potential PET-MAD, and partly relaxed in r²SCAN with the channel's inner planes held. The barriers use this stack's line-up, HSE06 edges for the channel, and dielectric-dependent PBE0 edges for the vibrating glass. The channel is two mirrored halves, whose backs are capped with hydrogen and face each other across a gap.", "check_against_measurements": {"summary": "Barriers for holes were compared with 18 photoemission values from three groups, mostly of simple oxides on GaN. A change of insulator within one group's values was 0.63 eV off, against 1.03 eV for predicting no change, but among the metal oxides alone it was hardly better than predicting no change. Barriers for electrons failed the same check (1.6 eV off, no better than no change), and oxynitrides, the interface's own dipole and the other properties are unchecked.", "properties": {"barrier for holes": {"bar": "missed, with an error in a change of 0.63 eV, where 0.5 was allowed and predicting no change gives 1.03", "least_change_taken_as_resolved": "0.65 eV"}}, "failed": {"barrier for electrons": "an error in a change of 1.63 eV, against a bar of 0.50 and 1.60 for predicting no change"}}, "known_limit": "Against 12 measured cases on GaN and SiC, ten of this method's conduction edges were within about 0.8 eV, as often high as low. MgO's was about 3 eV too low, and that of an oxide of Al and Ti 1.5 eV too high. So a change in the barrier for electrons between insulators was no better than predicting none.", "caveats": ["By our own rule, a cell is partly crystallised if its cations' strongest Bragg peak is over half a perfect crystal's. Glassy ones have 0.15 to 0.4 of it, and some lie between.", "The hybrid's gaps of these glasses can miss those of real films by about 2 eV either way. Silica's is 9.9 eV against a measured 8.9 (Afanas'ev and Stesmans, 2000), and MgO's barriers on GaN are 2.3 eV for holes and 0.1 for electrons, against a measured 1.2 and 2.8 (Supardan and colleagues, 2019)."], "why_null": "On GaN, this method put the conduction edge about 3 eV too low for MgO, and 1.5 eV too high for an oxide of Al and Ti, so it gives no barrier for electrons for insulators like those.", "against_photoemission": "This very pair wasn't compared. In the check's Al₂O₃ on 4H-SiC, the insulator's conduction edge over the channel's valence edge is 0.82 eV below one group's measured value, and the barrier for holes is 0.71 eV above one group's measured value. In the check's Al₂Hf₂O₇ on 4H-SiC, the insulator's conduction edge over the channel's valence edge is 0.24 eV below one group's measured value, and the barrier for holes is 1.01 eV above one group's measured value. Nitrogen moves the valence edge, and this design may miss by another amount.", "quench_ps": 13.8, "partly_crystallised": false, "strongest_bragg_peak_of_the_cations": 0.307, "barriers_ev": {"electrons": null, "holes": 1.821}, "r2scan_gap_at_one_k_point_ev": 2.612, "largest_force_left_ev_angstrom": 0.037, "structure_from_learned_potential": {"lattice_angstrom": [[9.228, 5.328, 0.0], [-9.228, 5.328, 0.0], [0.0, 0.0, 45.26]], "sites_fractional": [["Si", 0.9991, 0.5015, 0.6067], ["Si", 0.1647, 0.8374, 0.6066], ["Si", 0.9999, 0.0034, 0.6055], ["Si", 0.1666, 0.3363, 0.6048], ["Si", 0.3347, 0.6735, 0.6058], ["Si", 0.3334, 0.1705, 0.6054], ["Si", 0.5068, 0.5069, 0.6047], ["Si", 0.6661, 0.838, 0.6047], ["Si", 0.4993, 0.0061, 0.6072], ["Si", 0.6691, 0.3366, 0.6084], ["Si", 0.8378, 0.6748, 0.606], ["Si", 0.8272, 0.165, 0.6042], ["C", 0.1652, 0.6694, 0.5929], ["C", 0.331, 0.0025, 0.5922], ["C", 0.1668, 0.1703, 0.5917], ["C", 0.3354, 0.5039, 0.5923], ["C", 0.4993, 0.8384, 0.5914], ["C", 0.5022, 0.3366, 0.5925], ["C", 0.6705, 0.6717, 0.5913], ["C", 0.8342, 0.0024, 0.5911], ["C", 0.6648, 0.171, 0.5914], ["C", 0.8339, 0.5043, 0.5931], ["C", 0.0012, 0.8378, 0.5914], ["C", 0.9991, 0.335, 0.5919], ["Si", 0.1662, 0.6674, 0.5504], ["Si", 0.3329, 0.0002, 0.5503], ["Si", 0.1666, 0.167, 0.5498], ["Si", 0.3338, 0.5008, 0.55], ["Si", 0.4997, 0.8345, 0.55], ["Si", 0.5008, 0.3335, 0.5503], ["Si", 0.6675, 0.6674, 0.5497], ["Si", 0.8334, 0.0002, 0.5496], ["Si", 0.6658, 0.1675, 0.5501], ["Si", 0.8331, 0.5004, 0.5506], ["Si", 0.0002, 0.8339, 0.5498], ["Si", 0.9996, 0.3338, 0.5499], ["C", 0.1667, 0.5, 0.5361], ["C", 0.3333, 0.8333, 0.5361], ["C", 0.1667, 1.0, 0.5361], ["C", 0.3333, 0.3333, 0.5361], ["C", 0.5, 0.6667, 0.5361], ["C", 0.5, 0.1667, 0.5361], ["C", 0.6667, 0.5, 0.5361], ["C", 0.8333, 0.8333, 0.5361], ["C", 0.6667, 1.0, 0.5361], ["C", 0.8333, 0.3333, 0.5361], ["C", 0.0, 0.6667, 0.5361], ["C", 0.0, 0.1667, 0.5361], ["Si", 0.1667, 0.5, 0.4942], ["Si", 0.3333, 0.8333, 0.4942], ["Si", 0.1667, 1.0, 0.4942], ["Si", 0.3333, 0.3333, 0.4942], ["Si", 0.5, 0.6667, 0.4942], ["Si", 0.5, 0.1667, 0.4942], ["Si", 0.6667, 0.5, 0.4942], ["Si", 0.8333, 0.8333, 0.4942], ["Si", 0.6667, 1.0, 0.4942], ["Si", 0.8333, 0.3333, 0.4942], ["Si", 0.0, 0.6667, 0.4942], ["Si", 0.0, 0.1667, 0.4942], ["C", 0.1667, 0.6667, 0.4803], ["C", 0.3333, 0.0, 0.4803], ["C", 0.1667, 0.1667, 0.4803], ["C", 0.3333, 0.5, 0.4803], ["C", 0.5, 0.8333, 0.4803], ["C", 0.5, 0.3333, 0.4803], ["C", 0.6667, 0.6667, 0.4803], ["C", 0.8333, 0.0, 0.4803], ["C", 0.6667, 0.1667, 0.4803], ["C", 0.8333, 0.5, 0.4803], ["C", 0.0, 0.8333, 0.4803], ["C", 0.0, 0.3333, 0.4803], ["Si", 0.1667, 0.6667, 0.4386], ["Si", 0.3333, 0.0, 0.4386], ["Si", 0.1667, 0.1667, 0.4386], ["Si", 0.3333, 0.5, 0.4386], ["Si", 0.5, 0.8333, 0.4386], ["Si", 0.5, 0.3333, 0.4386], ["Si", 0.6667, 0.6667, 0.4386], ["Si", 0.8333, 0.0, 0.4386], ["Si", 0.6667, 0.1667, 0.4386], ["Si", 0.8333, 0.5, 0.4386], ["Si", 0.0, 0.8333, 0.4386], ["Si", 0.0, 0.3333, 0.4386], ["C", 1.0, 0.5, 0.4248], ["C", 0.1667, 0.8333, 0.4248], ["C", 0.0, 0.0, 0.4248], ["C", 0.1667, 0.3333, 0.4248], ["C", 0.3333, 0.6667, 0.4248], ["C", 0.3333, 0.1667, 0.4248], ["C", 0.5, 0.5, 0.4248], ["C", 0.6667, 0.8333, 0.4248], ["C", 0.5, 1.0, 0.4248], ["C", 0.6667, 0.3333, 0.4248], ["C", 0.8333, 0.6667, 0.4248], ["C", 0.8333, 0.1667, 0.4248], ["Si", 1.0, 0.5, 0.383], ["Si", 0.1667, 0.8333, 0.383], ["Si", 0.0, 0.0, 0.383], ["Si", 0.1667, 0.3333, 0.383], ["Si", 0.3333, 0.6667, 0.383], ["Si", 0.3333, 0.1667, 0.383], ["Si", 0.5, 0.5, 0.383], ["Si", 0.6667, 0.8333, 0.383], ["Si", 0.5, 1.0, 0.383], ["Si", 0.6667, 0.3333, 0.383], ["Si", 0.8333, 0.6667, 0.383], ["Si", 0.8333, 0.1667, 0.383], ["C", 0.1667, 0.6667, 0.369], ["C", 0.3333, 0.0, 0.369], ["C", 0.1667, 0.1667, 0.369], ["C", 0.3333, 0.5, 0.369], ["C", 0.5, 0.8333, 0.369], ["C", 0.5, 0.3333, 0.369], ["C", 0.6667, 0.6667, 0.369], ["C", 0.8333, 0.0, 0.369], ["C", 0.6667, 0.1667, 0.369], ["C", 0.8333, 0.5, 0.369], ["C", 0.0, 0.8333, 0.369], ["C", 0.0, 0.3333, 0.369], ["H", 0.1667, 0.6667, 0.3454], ["H", 0.3333, 0.0, 0.3454], ["H", 0.1667, 0.1667, 0.3454], ["H", 0.3333, 0.5, 0.3454], ["H", 0.5, 0.8333, 0.3454], ["H", 0.5, 0.3333, 0.3454], ["H", 0.6667, 0.6667, 0.3454], ["H", 0.8333, 0.0, 0.3454], ["H", 0.6667, 0.1667, 0.3454], ["H", 0.8333, 0.5, 0.3454], ["H", 0.0, 0.8333, 0.3454], ["H", 0.0, 0.3333, 0.3454], ["Si", 0.0038, 0.5096, 0.0008], ["Si", 0.1701, 0.8372, 0.0019], ["Si", 0.0002, 0.0007, 0.9998], ["Si", 0.1686, 0.3384, 0.9999], ["Si", 0.3338, 0.6715, 0.9982], ["Si", 0.3388, 0.1696, 0.0006], ["Si", 0.5006, 0.5063, 0.998], ["Si", 0.6701, 0.8395, 0.0], ["Si", 0.5024, 0.0054, 1.0], ["Si", 0.6664, 0.337, 0.0003], ["Si", 0.837, 0.6727, 0.0007], ["Si", 0.8311, 0.1708, 0.0002], ["C", 0.1709, 0.6721, 0.0147], ["C", 0.3363, 0.0032, 0.0145], ["C", 0.169, 0.1693, 0.0131], ["C", 0.3343, 0.5053, 0.0131], ["C", 0.5019, 0.8372, 0.0126], ["C", 0.5008, 0.3387, 0.0137], ["C", 0.6687, 0.6718, 0.0135], ["C", 0.8353, 0.0045, 0.014], ["C", 0.6663, 0.1706, 0.0146], ["C", 0.8336, 0.5039, 0.0137], ["C", 0.0029, 0.8367, 0.0146], ["C", 0.0007, 0.338, 0.0134], ["Si", 0.1677, 0.6673, 0.056], ["Si", 0.3341, 0.0007, 0.0561], ["Si", 0.1671, 0.1672, 0.0553], ["Si", 0.3336, 0.5011, 0.0551], ["Si", 0.5003, 0.8337, 0.0552], ["Si", 0.5, 0.3345, 0.0555], ["Si", 0.6667, 0.6674, 0.0554], ["Si", 0.8336, 0.0006, 0.0556], ["Si", 0.6665, 0.1672, 0.0559], ["Si", 0.8331, 0.5005, 0.0557], ["Si", 0.0003, 0.8338, 0.0561], ["Si", 0.0002, 0.3341, 0.0554], ["C", 0.1667, 0.5, 0.0694], ["C", 0.3333, 0.8333, 0.0694], ["C", 0.1667, 1.0, 0.0694], ["C", 0.3333, 0.3333, 0.0694], ["C", 0.5, 0.6667, 0.0694], ["C", 0.5, 0.1667, 0.0694], ["C", 0.6667, 0.5, 0.0694], ["C", 0.8333, 0.8333, 0.0694], ["C", 0.6667, 1.0, 0.0694], ["C", 0.8333, 0.3333, 0.0694], ["C", 0.0, 0.6667, 0.0694], ["C", 0.0, 0.1667, 0.0694], ["Si", 0.1667, 0.5, 0.1113], ["Si", 0.3333, 0.8333, 0.1113], ["Si", 0.1667, 1.0, 0.1113], ["Si", 0.3333, 0.3333, 0.1113], ["Si", 0.5, 0.6667, 0.1113], ["Si", 0.5, 0.1667, 0.1113], ["Si", 0.6667, 0.5, 0.1113], ["Si", 0.8333, 0.8333, 0.1113], ["Si", 0.6667, 1.0, 0.1113], ["Si", 0.8333, 0.3333, 0.1113], ["Si", 0.0, 0.6667, 0.1113], ["Si", 0.0, 0.1667, 0.1113], ["C", 0.1667, 0.6667, 0.1252], ["C", 0.3333, 0.0, 0.1252], ["C", 0.1667, 0.1667, 0.1252], ["C", 0.3333, 0.5, 0.1252], ["C", 0.5, 0.8333, 0.1252], ["C", 0.5, 0.3333, 0.1252], ["C", 0.6667, 0.6667, 0.1252], ["C", 0.8333, 0.0, 0.1252], ["C", 0.6667, 0.1667, 0.1252], ["C", 0.8333, 0.5, 0.1252], ["C", 0.0, 0.8333, 0.1252], ["C", 0.0, 0.3333, 0.1252], ["Si", 0.1667, 0.6667, 0.1669], ["Si", 0.3333, 0.0, 0.1669], ["Si", 0.1667, 0.1667, 0.1669], ["Si", 0.3333, 0.5, 0.1669], ["Si", 0.5, 0.8333, 0.1669], ["Si", 0.5, 0.3333, 0.1669], ["Si", 0.6667, 0.6667, 0.1669], ["Si", 0.8333, 0.0, 0.1669], ["Si", 0.6667, 0.1667, 0.1669], ["Si", 0.8333, 0.5, 0.1669], ["Si", 0.0, 0.8333, 0.1669], ["Si", 0.0, 0.3333, 0.1669], ["C", 1.0, 0.5, 0.1807], ["C", 0.1667, 0.8333, 0.1807], ["C", 0.0, 0.0, 0.1807], ["C", 0.1667, 0.3333, 0.1807], ["C", 0.3333, 0.6667, 0.1807], ["C", 0.3333, 0.1667, 0.1807], ["C", 0.5, 0.5, 0.1807], ["C", 0.6667, 0.8333, 0.1807], ["C", 0.5, 1.0, 0.1807], ["C", 0.6667, 0.3333, 0.1807], ["C", 0.8333, 0.6667, 0.1807], ["C", 0.8333, 0.1667, 0.1807], ["Si", 1.0, 0.5, 0.2225], ["Si", 0.1667, 0.8333, 0.2225], ["Si", 0.0, 0.0, 0.2225], ["Si", 0.1667, 0.3333, 0.2225], ["Si", 0.3333, 0.6667, 0.2225], ["Si", 0.3333, 0.1667, 0.2225], ["Si", 0.5, 0.5, 0.2225], ["Si", 0.6667, 0.8333, 0.2225], ["Si", 0.5, 1.0, 0.2225], ["Si", 0.6667, 0.3333, 0.2225], ["Si", 0.8333, 0.6667, 0.2225], ["Si", 0.8333, 0.1667, 0.2225], ["C", 0.1667, 0.6667, 0.2365], ["C", 0.3333, 0.0, 0.2365], ["C", 0.1667, 0.1667, 0.2365], ["C", 0.3333, 0.5, 0.2365], ["C", 0.5, 0.8333, 0.2365], ["C", 0.5, 0.3333, 0.2365], ["C", 0.6667, 0.6667, 0.2365], ["C", 0.8333, 0.0, 0.2365], ["C", 0.6667, 0.1667, 0.2365], ["C", 0.8333, 0.5, 0.2365], ["C", 0.0, 0.8333, 0.2365], ["C", 0.0, 0.3333, 0.2365], ["H", 0.1667, 0.6667, 0.2601], ["H", 0.3333, 0.0, 0.2601], ["H", 0.1667, 0.1667, 0.2601], ["H", 0.3333, 0.5, 0.2601], ["H", 0.5, 0.8333, 0.2601], ["H", 0.5, 0.3333, 0.2601], ["H", 0.6667, 0.6667, 0.2601], ["H", 0.8333, 0.0, 0.2601], ["H", 0.6667, 0.1667, 0.2601], ["H", 0.8333, 0.5, 0.2601], ["H", 0.0, 0.8333, 0.2601], ["H", 0.0, 0.3333, 0.2601], ["Mg", 0.5963, 0.7911, 0.8428], ["Mg", 0.1748, 0.1832, 0.6671], ["Al", 0.5741, 0.5847, 0.8925], ["O", 0.3499, 0.3753, 0.6889], ["N", 0.1542, 0.0087, 0.6928], ["O", 0.7471, 0.384, 0.7469], ["O", 0.8633, 0.6688, 0.7579], ["O", 0.0044, 0.782, 0.8568], ["O", 0.8947, 0.5901, 0.6958], ["O", 0.501, 0.017, 0.9633], ["N", 0.8165, 0.1636, 0.9624], ["Mg", 0.1758, 0.8555, 0.8859], ["N", 0.5825, 0.456, 0.7954], ["Al", 0.9787, 0.3712, 0.7844], ["Al", 0.4532, 0.5227, 0.7126], ["Al", 0.7638, 0.9044, 0.8898], ["Mg", 0.8515, 0.6433, 0.8911], ["O", 0.8051, 0.2984, 0.9132], ["O", 0.6622, 0.8351, 0.6402], ["O", 0.7708, 0.5022, 0.8566], ["Mg", 0.9624, 0.5866, 0.8365], ["N", 0.4691, 0.1262, 0.708], ["Mg", 0.16, 0.2408, 0.7556], ["Mg", 0.8505, 0.0178, 0.7757], ["Al", 0.3475, 0.0048, 0.9379], ["O", 0.8448, 0.6931, 0.964], ["O", 0.1719, 0.6247, 0.8456], ["O", 0.0037, 0.0395, 0.7471], ["Al", 0.2659, 0.6542, 0.8126], ["O", 0.6617, 0.8211, 0.7655], ["O", 0.0274, 0.2894, 0.8641], ["O", 0.2396, 0.294, 0.7961], ["O", 0.0241, 0.7087, 0.9175], ["N", 0.6738, 0.3368, 0.6473], ["Al", 0.578, 0.0504, 0.723], ["Al", 0.8571, 0.2122, 0.8852], ["Mg", 0.5052, 0.8382, 0.662], ["Mg", 0.3978, 0.9795, 0.8159], ["O", 0.1662, 0.3379, 0.642], ["O", 0.7494, 0.0834, 0.7409], ["O", 0.1691, 0.5071, 0.7898], ["Al", 0.1541, 0.6609, 0.9374], ["N", 0.7431, 0.7457, 0.9092], ["O", 0.6837, 0.8447, 0.9619], ["O", 0.5818, 0.8761, 0.8846], ["O", 0.8154, 0.1584, 0.6401], ["Al", 0.2043, 0.5193, 0.7507], ["O", 0.278, 0.8044, 0.7938], ["O", 0.1403, 0.0958, 0.8522], ["O", 0.6576, 0.325, 0.964], ["Mg", 0.7499, 0.2069, 0.8199], ["Al", 0.8079, 0.6556, 0.7195], ["Mg", 0.6715, 0.8571, 0.7169], ["O", 0.154, 0.8464, 0.6434], ["N", 0.8375, 0.8213, 0.6996], ["O", 0.6164, 0.5235, 0.7186], ["O", 0.1695, 0.6512, 0.7373], ["Mg", 0.4947, 0.3404, 0.6624], ["O", 0.4282, 0.5918, 0.9078], ["O", 0.354, 0.2395, 0.7482], ["O", 0.5092, 0.6814, 0.6916], ["N", 0.1486, 0.5052, 0.9181], ["Mg", 0.3451, 0.5123, 0.6586], ["O", 0.9678, 0.9464, 0.803], ["O", 0.3692, 0.1368, 0.8085], ["N", 0.9931, 0.9907, 0.9617], ["O", 0.1798, 0.9938, 0.9197], ["O", 0.3381, 0.6729, 0.6419], ["Mg", 0.0797, 0.2111, 0.8241], ["Mg", 0.5025, 0.3439, 0.939], ["Mg", 0.686, 0.7027, 0.6643], ["Mg", 0.3294, 0.0108, 0.6654], ["O", 0.01, 0.0037, 0.6419], ["O", 0.2032, 0.9343, 0.7506], ["Al", 0.5404, 0.8717, 0.7809], ["Mg", 0.5142, 0.0171, 0.8814], ["Mg", 0.1608, 0.4944, 0.8759], ["O", 0.6279, 0.9875, 0.6917], ["O", 0.3252, 0.6796, 0.9619], ["N", 0.5086, 0.5189, 0.9606], ["N", 0.4994, 0.0129, 0.6445], ["Al", 0.9904, 0.0012, 0.7087], ["O", 0.5712, 0.6, 0.8535], ["O", 0.1723, 0.8404, 0.9649], ["N", 0.0328, 0.3499, 0.7451], ["O", 0.9985, 0.1629, 0.6947], ["O", 0.5155, 0.1426, 0.9163], ["O", 0.318, 0.8434, 0.9166], ["O", 0.2675, 0.2992, 0.914], ["Al", 0.0263, 0.8455, 0.9425], ["O", 0.5918, 0.0069, 0.8076], ["O", 0.9909, 0.4858, 0.6433], ["Al", 0.6823, 0.6761, 0.947], ["Mg", 0.5642, 0.3214, 0.7289], ["O", 0.5196, 0.5165, 0.6416], ["Al", 0.2677, 0.8176, 0.7547], ["Al", 0.7653, 0.4881, 0.778], ["O", 0.4578, 0.7129, 0.8073], ["Al", 0.2898, 0.0747, 0.724], ["N", 0.8377, 0.3044, 0.6915], ["Al", 0.849, 0.0223, 0.9465], ["Al", 0.3297, 0.144, 0.8464], ["O", 0.3457, 0.9916, 0.8582], ["Al", 0.6719, 0.1518, 0.6639], ["O", 0.8118, 0.9059, 0.8525], ["Al", 0.8447, 0.4532, 0.668], ["O", 0.0152, 0.5312, 0.9653], ["Mg", 0.6556, 0.325, 0.8839], ["O", 0.3473, 0.1607, 0.9637], ["O", 0.4599, 0.9004, 0.7484], ["O", 0.9175, 0.1977, 0.8011], ["Al", 0.3957, 0.2853, 0.7875], ["O", 0.8517, 0.6969, 0.643], ["Mg", 0.9827, 0.2965, 0.6616], ["Mg", 0.5366, 0.6107, 0.7786], ["N", 0.8701, 0.4368, 0.803], ["Mg", 0.1789, 0.1579, 0.9451], ["Mg", 0.0124, 0.8753, 0.7677], ["Mg", 0.1018, 0.1777, 0.8885], ["Al", 0.2883, 0.4612, 0.9316], ["Al", 0.8963, 0.2158, 0.7186], ["O", 0.7048, 0.1775, 0.8626], ["O", 0.3317, 0.1775, 0.6422], ["Mg", 0.9394, 0.4814, 0.7254], ["Al", 0.6696, 0.1896, 0.9427], ["O", 0.1697, 0.3365, 0.9635], ["N", 0.8879, 0.0782, 0.9071], ["Al", 0.0076, 0.8558, 0.663], ["O", 0.6279, 0.4651, 0.9074], ["Mg", 0.4555, 0.7735, 0.9229], ["Mg", 0.9762, 0.3602, 0.9413], ["Al", 0.9739, 0.9143, 0.8402], ["O", 0.4837, 0.3046, 0.8566], ["O", 0.3754, 0.5336, 0.7466], ["Al", 0.6065, 0.4679, 0.8374]]}, "structure_after_r2scan": {"lattice_angstrom": [[9.228, 5.328, 0.0], [-9.228, 5.328, 0.0], [0.0, 0.0, 45.26]], "sites_fractional": [["Si", 0.9967, 0.4965, 0.607], ["Si", 0.1656, 0.8332, 0.6054], ["Si", 0.9987, 0.9993, 0.6046], ["Si", 0.1643, 0.3314, 0.6049], ["Si", 0.3324, 0.6677, 0.6054], ["Si", 0.3307, 0.165, 0.6052], ["Si", 0.505, 0.5022, 0.6046], ["Si", 0.6645, 0.8329, 0.6047], ["Si", 0.4981, 0.0009, 0.6066], ["Si", 0.6665, 0.331, 0.6081], ["Si", 0.8373, 0.6713, 0.6057], ["Si", 0.8262, 0.1604, 0.6038], ["C", 0.1634, 0.6644, 0.5927], ["C", 0.3309, 0.9992, 0.5916], ["C", 0.1655, 0.1666, 0.5914], ["C", 0.3336, 0.4992, 0.5922], ["C", 0.498, 0.8335, 0.5912], ["C", 0.5001, 0.3321, 0.5925], ["C", 0.6694, 0.6676, 0.5913], ["C", 0.8324, 0.9979, 0.5909], ["C", 0.6641, 0.1669, 0.5911], ["C", 0.8324, 0.5005, 0.5932], ["C", 0.0008, 0.8341, 0.591], ["C", 0.9977, 0.3314, 0.592], ["Si", 0.1658, 0.6662, 0.5504], ["Si", 0.333, 0.9997, 0.5501], ["Si", 0.1664, 0.1666, 0.5497], ["Si", 0.3335, 0.4998, 0.55], ["Si", 0.4996, 0.8337, 0.55], ["Si", 0.5004, 0.3327, 0.5503], ["Si", 0.6674, 0.6668, 0.5498], ["Si", 0.833, 0.9993, 0.5496], ["Si", 0.6657, 0.1668, 0.55], ["Si", 0.8329, 0.4998, 0.5507], ["Si", 0.0001, 0.8333, 0.5496], ["Si", 0.9995, 0.3332, 0.55], ["C", 0.1667, 0.5, 0.5361], ["C", 0.3333, 0.8333, 0.5361], ["C", 0.1667, 1.0, 0.5361], ["C", 0.3333, 0.3333, 0.5361], ["C", 0.5, 0.6667, 0.5361], ["C", 0.5, 0.1667, 0.5361], ["C", 0.6667, 0.5, 0.5361], ["C", 0.8333, 0.8333, 0.5361], ["C", 0.6667, 1.0, 0.5361], ["C", 0.8333, 0.3333, 0.5361], ["C", 0.0, 0.6667, 0.5361], ["C", 0.0, 0.1667, 0.5361], ["Si", 0.1667, 0.5, 0.4942], ["Si", 0.3333, 0.8333, 0.4942], ["Si", 0.1667, 1.0, 0.4942], ["Si", 0.3333, 0.3333, 0.4942], ["Si", 0.5, 0.6667, 0.4942], ["Si", 0.5, 0.1667, 0.4942], ["Si", 0.6667, 0.5, 0.4942], ["Si", 0.8333, 0.8333, 0.4942], ["Si", 0.6667, 1.0, 0.4942], ["Si", 0.8333, 0.3333, 0.4942], ["Si", 0.0, 0.6667, 0.4942], ["Si", 0.0, 0.1667, 0.4942], ["C", 0.1667, 0.6667, 0.4803], ["C", 0.3333, 0.0, 0.4803], ["C", 0.1667, 0.1667, 0.4803], ["C", 0.3333, 0.5, 0.4803], ["C", 0.5, 0.8333, 0.4803], ["C", 0.5, 0.3333, 0.4803], ["C", 0.6667, 0.6667, 0.4803], ["C", 0.8333, 0.0, 0.4803], ["C", 0.6667, 0.1667, 0.4803], ["C", 0.8333, 0.5, 0.4803], ["C", 0.0, 0.8333, 0.4803], ["C", 0.0, 0.3333, 0.4803], ["Si", 0.1667, 0.6667, 0.4386], ["Si", 0.3333, 0.0, 0.4386], ["Si", 0.1667, 0.1667, 0.4386], ["Si", 0.3333, 0.5, 0.4386], ["Si", 0.5, 0.8333, 0.4386], ["Si", 0.5, 0.3333, 0.4386], ["Si", 0.6667, 0.6667, 0.4386], ["Si", 0.8333, 0.0, 0.4386], ["Si", 0.6667, 0.1667, 0.4386], ["Si", 0.8333, 0.5, 0.4386], ["Si", 0.0, 0.8333, 0.4386], ["Si", 0.0, 0.3333, 0.4386], ["C", 1.0, 0.5, 0.4248], ["C", 0.1667, 0.8333, 0.4248], ["C", 0.0, 0.0, 0.4248], ["C", 0.1667, 0.3333, 0.4248], ["C", 0.3333, 0.6667, 0.4248], ["C", 0.3333, 0.1667, 0.4248], ["C", 0.5, 0.5, 0.4248], ["C", 0.6667, 0.8333, 0.4248], ["C", 0.5, 1.0, 0.4248], ["C", 0.6667, 0.3333, 0.4248], ["C", 0.8333, 0.6667, 0.4248], ["C", 0.8333, 0.1667, 0.4248], ["Si", 1.0, 0.5, 0.383], ["Si", 0.1667, 0.8333, 0.383], ["Si", 0.0, 0.0, 0.383], ["Si", 0.1667, 0.3333, 0.383], ["Si", 0.3333, 0.6667, 0.383], ["Si", 0.3333, 0.1667, 0.383], ["Si", 0.5, 0.5, 0.383], ["Si", 0.6667, 0.8333, 0.383], ["Si", 0.5, 1.0, 0.383], ["Si", 0.6667, 0.3333, 0.383], ["Si", 0.8333, 0.6667, 0.383], ["Si", 0.8333, 0.1667, 0.383], ["C", 0.1667, 0.6667, 0.369], ["C", 0.3333, 0.0, 0.369], ["C", 0.1667, 0.1667, 0.369], ["C", 0.3333, 0.5, 0.369], ["C", 0.5, 0.8333, 0.369], ["C", 0.5, 0.3333, 0.369], ["C", 0.6667, 0.6667, 0.369], ["C", 0.8333, 0.0, 0.369], ["C", 0.6667, 0.1667, 0.369], ["C", 0.8333, 0.5, 0.369], ["C", 0.0, 0.8333, 0.369], ["C", 0.0, 0.3333, 0.369], ["H", 0.1667, 0.6667, 0.3454], ["H", 0.3333, 0.0, 0.3454], ["H", 0.1667, 0.1667, 0.3454], ["H", 0.3333, 0.5, 0.3454], ["H", 0.5, 0.8333, 0.3454], ["H", 0.5, 0.3333, 0.3454], ["H", 0.6667, 0.6667, 0.3454], ["H", 0.8333, 0.0, 0.3454], ["H", 0.6667, 0.1667, 0.3454], ["H", 0.8333, 0.5, 0.3454], ["H", 0.0, 0.8333, 0.3454], ["H", 0.0, 0.3333, 0.3454], ["Si", 0.002, 0.505, 0.0008], ["Si", 0.1686, 0.8331, 0.0019], ["Si", 0.9987, 0.9973, 0.9992], ["Si", 0.1702, 0.3355, 0.9993], ["Si", 0.3306, 0.6657, 0.998], ["Si", 0.3366, 0.1652, 0.0003], ["Si", 0.5036, 0.5032, 0.9989], ["Si", 0.6684, 0.8348, 0.0004], ["Si", 0.4999, 0.9996, 0.0003], ["Si", 0.6661, 0.3306, 0.0004], ["Si", 0.8364, 0.6692, 0.0011], ["Si", 0.8301, 0.1664, 0.9996], ["C", 0.1689, 0.6681, 0.0146], ["C", 0.3345, 0.9995, 0.0144], ["C", 0.1679, 0.166, 0.0127], ["C", 0.3347, 0.502, 0.013], ["C", 0.4997, 0.8321, 0.0125], ["C", 0.5003, 0.3332, 0.0136], ["C", 0.6696, 0.6698, 0.0143], ["C", 0.8343, 0.0011, 0.0138], ["C", 0.6654, 0.1653, 0.0146], ["C", 0.8321, 0.4997, 0.0137], ["C", 0.0026, 0.8341, 0.0145], ["C", 0.0008, 0.3344, 0.0128], ["Si", 0.1674, 0.6666, 0.0559], ["Si", 0.3337, 0.0001, 0.056], ["Si", 0.1669, 0.1666, 0.0551], ["Si", 0.3334, 0.5005, 0.055], ["Si", 0.4998, 0.8326, 0.0551], ["Si", 0.4997, 0.3332, 0.0554], ["Si", 0.667, 0.6673, 0.0557], ["Si", 0.8336, 0.0001, 0.0555], ["Si", 0.6663, 0.1662, 0.0558], ["Si", 0.8326, 0.4997, 0.0556], ["Si", 0.0003, 0.8336, 0.056], ["Si", 0.0002, 0.3334, 0.0551], ["C", 0.1667, 0.5, 0.0694], ["C", 0.3333, 0.8333, 0.0694], ["C", 0.1667, 1.0, 0.0694], ["C", 0.3333, 0.3333, 0.0694], ["C", 0.5, 0.6667, 0.0694], ["C", 0.5, 0.1667, 0.0694], ["C", 0.6667, 0.5, 0.0694], ["C", 0.8333, 0.8333, 0.0694], ["C", 0.6667, 1.0, 0.0694], ["C", 0.8333, 0.3333, 0.0694], ["C", 0.0, 0.6667, 0.0694], ["C", 0.0, 0.1667, 0.0694], ["Si", 0.1667, 0.5, 0.1113], ["Si", 0.3333, 0.8333, 0.1113], ["Si", 0.1667, 1.0, 0.1113], ["Si", 0.3333, 0.3333, 0.1113], ["Si", 0.5, 0.6667, 0.1113], ["Si", 0.5, 0.1667, 0.1113], ["Si", 0.6667, 0.5, 0.1113], ["Si", 0.8333, 0.8333, 0.1113], ["Si", 0.6667, 1.0, 0.1113], ["Si", 0.8333, 0.3333, 0.1113], ["Si", 0.0, 0.6667, 0.1113], ["Si", 0.0, 0.1667, 0.1113], ["C", 0.1667, 0.6667, 0.1252], ["C", 0.3333, 0.0, 0.1252], ["C", 0.1667, 0.1667, 0.1252], ["C", 0.3333, 0.5, 0.1252], ["C", 0.5, 0.8333, 0.1252], ["C", 0.5, 0.3333, 0.1252], ["C", 0.6667, 0.6667, 0.1252], ["C", 0.8333, 0.0, 0.1252], ["C", 0.6667, 0.1667, 0.1252], ["C", 0.8333, 0.5, 0.1252], ["C", 0.0, 0.8333, 0.1252], ["C", 0.0, 0.3333, 0.1252], ["Si", 0.1667, 0.6667, 0.1669], ["Si", 0.3333, 0.0, 0.1669], ["Si", 0.1667, 0.1667, 0.1669], ["Si", 0.3333, 0.5, 0.1669], ["Si", 0.5, 0.8333, 0.1669], ["Si", 0.5, 0.3333, 0.1669], ["Si", 0.6667, 0.6667, 0.1669], ["Si", 0.8333, 0.0, 0.1669], ["Si", 0.6667, 0.1667, 0.1669], ["Si", 0.8333, 0.5, 0.1669], ["Si", 0.0, 0.8333, 0.1669], ["Si", 0.0, 0.3333, 0.1669], ["C", 1.0, 0.5, 0.1807], ["C", 0.1667, 0.8333, 0.1807], ["C", 0.0, 0.0, 0.1807], ["C", 0.1667, 0.3333, 0.1807], ["C", 0.3333, 0.6667, 0.1807], ["C", 0.3333, 0.1667, 0.1807], ["C", 0.5, 0.5, 0.1807], ["C", 0.6667, 0.8333, 0.1807], ["C", 0.5, 1.0, 0.1807], ["C", 0.6667, 0.3333, 0.1807], ["C", 0.8333, 0.6667, 0.1807], ["C", 0.8333, 0.1667, 0.1807], ["Si", 1.0, 0.5, 0.2225], ["Si", 0.1667, 0.8333, 0.2225], ["Si", 0.0, 0.0, 0.2225], ["Si", 0.1667, 0.3333, 0.2225], ["Si", 0.3333, 0.6667, 0.2225], ["Si", 0.3333, 0.1667, 0.2225], ["Si", 0.5, 0.5, 0.2225], ["Si", 0.6667, 0.8333, 0.2225], ["Si", 0.5, 1.0, 0.2225], ["Si", 0.6667, 0.3333, 0.2225], ["Si", 0.8333, 0.6667, 0.2225], ["Si", 0.8333, 0.1667, 0.2225], ["C", 0.1667, 0.6667, 0.2365], ["C", 0.3333, 0.0, 0.2365], ["C", 0.1667, 0.1667, 0.2365], ["C", 0.3333, 0.5, 0.2365], ["C", 0.5, 0.8333, 0.2365], ["C", 0.5, 0.3333, 0.2365], ["C", 0.6667, 0.6667, 0.2365], ["C", 0.8333, 0.0, 0.2365], ["C", 0.6667, 0.1667, 0.2365], ["C", 0.8333, 0.5, 0.2365], ["C", 0.0, 0.8333, 0.2365], ["C", 0.0, 0.3333, 0.2365], ["H", 0.1667, 0.6667, 0.2601], ["H", 0.3333, 0.0, 0.2601], ["H", 0.1667, 0.1667, 0.2601], ["H", 0.3333, 0.5, 0.2601], ["H", 0.5, 0.8333, 0.2601], ["H", 0.5, 0.3333, 0.2601], ["H", 0.6667, 0.6667, 0.2601], ["H", 0.8333, 0.0, 0.2601], ["H", 0.6667, 0.1667, 0.2601], ["H", 0.8333, 0.5, 0.2601], ["H", 0.0, 0.8333, 0.2601], ["H", 0.0, 0.3333, 0.2601], ["Mg", 0.5691, 0.7469, 0.8429], ["Mg", 0.1665, 0.1693, 0.6675], ["Al", 0.5489, 0.547, 0.8941], ["O", 0.3399, 0.3559, 0.6883], ["N", 0.1336, 0.9826, 0.692], ["O", 0.711, 0.3389, 0.7471], ["O", 0.8409, 0.6287, 0.7584], ["O", 0.9784, 0.7423, 0.8566], ["O", 0.8632, 0.5585, 0.697], ["O", 0.4938, 0.0059, 0.9635], ["N", 0.8125, 0.1562, 0.9618], ["Mg", 0.1525, 0.8261, 0.8858], ["N", 0.5543, 0.4162, 0.7957], ["Al", 0.9522, 0.3326, 0.7843], ["Al", 0.4336, 0.5008, 0.713], ["Al", 0.7331, 0.8658, 0.8896], ["Mg", 0.8286, 0.6083, 0.8916], ["O", 0.7822, 0.2722, 0.9114], ["O", 0.658, 0.8254, 0.6403], ["O", 0.7433, 0.4639, 0.8565], ["Mg", 0.9329, 0.5456, 0.8359], ["N", 0.4445, 0.096, 0.7081], ["Mg", 0.1321, 0.2073, 0.7565], ["Mg", 0.8203, 0.9783, 0.7752], ["Al", 0.336, 0.9859, 0.9379], ["O", 0.8469, 0.6913, 0.9644], ["O", 0.1454, 0.5878, 0.8442], ["O", 0.9825, 0.0069, 0.7472], ["Al", 0.2436, 0.6153, 0.8121], ["O", 0.6309, 0.7842, 0.7654], ["O", 0.9904, 0.2486, 0.8626], ["O", 0.212, 0.2573, 0.797], ["O", 0.0091, 0.6945, 0.918], ["N", 0.6668, 0.3248, 0.6467], ["Al", 0.5596, 0.0268, 0.7229], ["Al", 0.824, 0.1749, 0.8844], ["Mg", 0.4985, 0.827, 0.6613], ["Mg", 0.3754, 0.9439, 0.8158], ["O", 0.1618, 0.3292, 0.6421], ["O", 0.7298, 0.0529, 0.7404], ["O", 0.1412, 0.4723, 0.7891], ["Al", 0.1431, 0.6495, 0.9374], ["N", 0.7197, 0.711, 0.9089], ["O", 0.6824, 0.8375, 0.9625], ["O", 0.5502, 0.8323, 0.8838], ["O", 0.8136, 0.1496, 0.6397], ["Al", 0.1762, 0.4855, 0.7502], ["O", 0.2744, 0.7704, 0.7914], ["O", 0.1084, 0.0516, 0.8517], ["O", 0.6594, 0.3112, 0.964], ["Mg", 0.7236, 0.1675, 0.8195], ["Al", 0.7821, 0.629, 0.7208], ["Mg", 0.6449, 0.831, 0.7186], ["O", 0.1583, 0.8409, 0.6421], ["N", 0.8077, 0.7948, 0.7024], ["O", 0.591, 0.4977, 0.7221], ["O", 0.1458, 0.6181, 0.7357], ["Mg", 0.4892, 0.3311, 0.6615], ["O", 0.4044, 0.5535, 0.9099], ["O", 0.3242, 0.2038, 0.7486], ["O", 0.4888, 0.6582, 0.6916], ["N", 0.1233, 0.4922, 0.9159], ["Mg", 0.3422, 0.5048, 0.6589], ["O", 0.9375, 0.9034, 0.8027], ["O", 0.3363, 0.0942, 0.8079], ["N", 0.9895, 0.9852, 0.9609], ["O", 0.1713, 0.9781, 0.919], ["O", 0.3335, 0.6634, 0.6414], ["Mg", 0.0483, 0.1675, 0.8236], ["Mg", 0.512, 0.3399, 0.9434], ["Mg", 0.6836, 0.6941, 0.6644], ["Mg", 0.3303, 0.0026, 0.6654], ["O", 0.0092, 0.9979, 0.6409], ["O", 0.1796, 0.8977, 0.7497], ["Al", 0.5041, 0.8289, 0.7809], ["Mg", 0.484, 0.9755, 0.8819], ["Mg", 0.1256, 0.4522, 0.8741], ["O", 0.6165, 0.9715, 0.6913], ["O", 0.3135, 0.6687, 0.9618], ["N", 0.5235, 0.5141, 0.9623], ["N", 0.4976, 0.0045, 0.6438], ["Al", 0.9673, 0.9719, 0.7086], ["O", 0.5415, 0.5583, 0.855], ["O", 0.1704, 0.8362, 0.9647], ["N", 0.0069, 0.316, 0.745], ["O", 0.984, 0.1386, 0.6946], ["O", 0.5008, 0.1124, 0.9158], ["O", 0.3032, 0.8219, 0.9163], ["O", 0.2123, 0.2682, 0.9094], ["Al", 0.0198, 0.8355, 0.943], ["O", 0.5664, 0.9704, 0.8064], ["O", 0.9832, 0.4757, 0.6436], ["Al", 0.6818, 0.6713, 0.9481], ["Mg", 0.5309, 0.2905, 0.7296], ["O", 0.5165, 0.509, 0.6415], ["Al", 0.2491, 0.7847, 0.7525], ["Al", 0.7352, 0.4451, 0.7784], ["O", 0.4336, 0.6698, 0.8078], ["Al", 0.2644, 0.0417, 0.724], ["N", 0.825, 0.2827, 0.691], ["Al", 0.8405, 0.0117, 0.9465], ["Al", 0.2991, 0.1028, 0.846], ["O", 0.3181, 0.9521, 0.8577], ["Al", 0.6683, 0.1376, 0.6635], ["O", 0.7845, 0.8663, 0.8524], ["Al", 0.8334, 0.4348, 0.6682], ["O", 0.0083, 0.5244, 0.9652], ["Mg", 0.6222, 0.2833, 0.8834], ["O", 0.3439, 0.155, 0.963], ["O", 0.441, 0.8678, 0.746], ["O", 0.8912, 0.1581, 0.8001], ["Al", 0.3669, 0.2477, 0.7881], ["O", 0.8539, 0.6959, 0.6427], ["Mg", 0.9782, 0.2851, 0.6621], ["Mg", 0.5129, 0.5727, 0.778], ["N", 0.8412, 0.3946, 0.8028], ["Mg", 0.1752, 0.1467, 0.9432], ["Mg", 0.989, 0.8393, 0.7674], ["Mg", 0.0571, 0.1285, 0.8869], ["Al", 0.2442, 0.4271, 0.9278], ["Al", 0.8757, 0.1857, 0.718], ["O", 0.6712, 0.1347, 0.862], ["O", 0.3262, 0.167, 0.642], ["Mg", 0.9053, 0.4463, 0.7265], ["Al", 0.6538, 0.1649, 0.9427], ["O", 0.1761, 0.3302, 0.9629], ["N", 0.8511, 0.0409, 0.9062], ["Al", 0.0155, 0.8529, 0.6603], ["O", 0.6011, 0.4249, 0.9068], ["Mg", 0.4291, 0.7365, 0.9222], ["Mg", 0.9465, 0.3556, 0.9395], ["Al", 0.9445, 0.8715, 0.8398], ["O", 0.4532, 0.2623, 0.856], ["O", 0.3481, 0.5019, 0.7464], ["Al", 0.5768, 0.4282, 0.8379]]}, "definitions": "The barrier for holes is the channel's valence edge less the insulator's, and that for electrons is the insulator's conduction edge less the channel's. By our own rule, the glass's valence edge passes over one filled level for every 20 anions, which in oxides usually puts it 0.2 to 0.7 eV under the highest, and with nitrogen can put it further. Its conduction edge passes over up to as many empty levels that are spread over fewer than ten atoms.", "run_times": ["r²SCAN and HSE06 on the channel's crystal (8 atoms): 8 s on 16 vCPUs (Intel Xeon).", "melt, quench and vibrations of the glass with PET-MAD, 6 runs (128 atoms): 2,380 to 2,779 s each on 4 vCPUs (AMD EPYC).", "r²SCAN relaxation of the glass in the DFT code, 6 runs (128 atoms): 133 to 356 s each on 16 vCPUs (AMD EPYC).", "levels of the glass in the DFT code, once with HSE06 and twice with dielectric-dependent PBE0, 6 runs (128 atoms): 205 to 365 s each on 16 vCPUs (AMD EPYC, Intel Xeon).", "melt and quench of the insulator on the channel with PET-MAD, 10 runs (303 atoms): 618 to 1,662 s each on 16 vCPUs (AMD EPYC, Intel Xeon).", "r²SCAN relaxation of the stack in the DFT code, 10 runs (399 atoms): 177 to 611 s each on 16 vCPUs (Intel Xeon)."]}